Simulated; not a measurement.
{"formula": "Er4Rh7Sb6", "space_group": "Im-3m", "property": "Raman spectrum", "method": {"name": "harmonic modes at Γ, from force constants by perturbation theory in r²SCAN", "program": "Our DFT code, with our own scripts for the modes and their symmetries", "known_error": "In our tests on 8 metals, half of 23 measured Raman lines were met within 2.1%, but three were 13 to 15% off."}, "notes": ["Only a few kinds of bond are examined in naming a mode's motion, so it may also stretch others.", "The lines' areas aren't calculated.", "The k-points can move a metal's low modes far: in our tests a denser mesh raised one by half in one metal, and made a large imaginary one real in another.", "Our tests of these vibrations against measurement had no crystal with a partly filled 4f shell in the core.", "The values leave out spin–orbit coupling.", "The remaining notes are on the crystal's structure and ground state.", "Er is calculated as trivalent, with its 4f electrons held in the core, so their moment and levels are left out. Its PAW file is pslibrary's, regenerated with an added f projector that was set by agreement with VASP.", "The ground state's values with spin–orbit coupling are our DFT code's without it, plus the changes that VASP finds in r²SCAN, since our DFT code can't add it with our PAW files that hold 4f electrons in the core."], "caution": "Some of these results are doubtful; see the notes after them.", "structure": {"cell": {"a": 8.694}, "sites": [["Er", "8c", 0.25, 0.25, 0.25], ["Rh", "2a", 0, 0, 0], ["Rh", "12d", 0.25, 0, 0.5], ["Sb", "12e", 0.317, 0, 0]], "relaxed_in": "r²SCAN", "starting_structure": "a calculated one from the Open Quantum Materials Database"}, "values": {"lines_allowed_by_symmetry": 5, "strongest_line_cm-1": null, "strongest_line_percent_of_area": null, "strongest_line_efficiency_1e-9_per_cm_per_sr": null, "total_efficiency_1e-9_per_cm_per_sr": null, "lines": [{"frequency_cm-1": 111, "symmetry": "T2g", "kinetic_energy_and_motion": "Rh 63%, Sb 37%"}, {"frequency_cm-1": 142, "symmetry": "Eg", "kinetic_energy_and_motion": "Sb 64%, Rh 36%"}, {"frequency_cm-1": 179, "symmetry": "T2g", "kinetic_energy_and_motion": "Sb 63%, Rh 37%; stretches Rh–Sb"}, {"frequency_cm-1": 198, "symmetry": "A1g", "kinetic_energy_and_motion": "Sb 100%; stretches Rh–Sb"}, {"frequency_cm-1": 213, "symmetry": "Eg", "kinetic_energy_and_motion": "Rh 64%, Sb 36%; stretches Rh–Sb"}], "optical_modes_by_where_symmetry_allows_them": {"Raman": "A1g + 2Eg + 2T2g", "infrared": "6T1u", "neither Raman nor infrared": "A2g + A2u + Eu + 2T1g + 3T2u"}}, "ground_state": {"method": "r²SCAN", "program": "our DFT code", "energy_above_hull_meV_per_atom": 0, "magnetic_order_without_4f_moments": "none"}, "notes_on_the_results": {"notes": ["In r²SCAN the crystal has no gap, so any laser would be in resonance.", "A separate calculation of its harmonic spectrum, by frozen waves, found no imaginary mode at its own wavevectors."]}, "run_times": {"this_property": ["Our DFT code, r²SCAN DFPT Γ-point phonons with their ground state (17 atoms, 7×7×7 k-mesh): 65 min on 16 vCPUs (Intel Xeon)."]}}